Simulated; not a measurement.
{"formula": "Li2WCl6", "space_group": "R-3", "property": "band gap", "method": {"name": "HSE06, without phonons or spin–orbit coupling", "program": "dft", "known_error": "In our one test on a magnet of a 4d or 5d metal HSE06's gap was about 2 eV wider than the measured one, and in 44 magnetic insulators of 3d metals it missed by 0.7 eV on average."}, "notes": ["Whether the gap is direct is judged in the zone of the magnetic cell, which is twice as large as the crystal's primitive cell and folds its bands.", "Spin–orbit coupling, which is left out, may change this gap.", "An atomic sphere holds only a third to three quarters of a 4d or 5d ion's spin.", "The remaining notes are on the crystal's structure and ground state.", "The magnetic orders were compared without spin–orbit coupling, which is strong on W, and can change which is lowest.", "r²SCAN+U+rVV10 can choose the wrong magnetic order, or give one to a crystal that really has none."], "caution": "The crystal's structure or ground state is in some doubt; see the notes after the results.", "values": {"band_gap_eV": 1.42, "gap_type": "indirect, but nearly direct", "least_direct_gap_eV": 1.44, "band_gap_with_spin_orbit_eV": null, "sizes_of_the_largest_moments_within_atomic_spheres_μB": {"W": 1.23}}, "structure": {"cell": {"a": 6.23, "c": 17.281}, "sites": [["Li", "6c", 0, 0, 0.3325], ["W", "3a", 0, 0, 0], ["Cl", "18f", 0.0021, 0.318, 0.0792]], "relaxed_in": "r²SCAN+U+rVV10 (U = 3 eV on W)", "starting_structure": "a calculated one, made by putting other elements into a structure from the Materials Project or the Crystallography Open Database and relaxing it with the learned potential PET-OMat"}, "ground_state": {"method": "r²SCAN+U+rVV10", "program": "dft", "energy_above_hull_meV_per_atom": 0, "band_gap_eV": 1.72, "band_gap_with_spin_orbit_eV": 1.71, "magnetic_order": "antiferromagnetic"}, "notes_on_the_results": {"notes": ["HSE06 with spin–orbit coupling isn't set up here for magnets. The change that the coupling makes in r²SCAN+U+rVV10 would leave a gap of 1.42 eV, but what it does to this partly filled shell there needn't hold in HSE06.", "The remaining notes are on the crystal's structure and ground state.", "The gap in r²SCAN+U+rVV10 may be too narrow, but a U on Mo or W can also open a gap in a crystal that is really a metal."]}, "run_times": {"this_property": ["HSE06 single point with band energies, 2 runs (18 atoms, 18 k-points, bands at 9 k-points, spin-polarised): 36 to 58 s each on 16 vCPUs (AMD EPYC).", "PBEsol+U single point, 2 runs (18 atoms, 12 k-points, spin-polarised): 9 to 16 s each on 4 vCPUs.", "PBEsol+U search for the lowest filling of the orbitals (18 atoms, 12 k-points, spin-polarised, light settings): 43 s on 4 vCPUs (AMD EPYC).", "Together these used 30 vCPU-minutes."]}}